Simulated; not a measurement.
{"subject": "Diffusion of one Ni adatom on bare anatase TiO₂(101)", "series": ["Adatoms on bare anatase TiO₂(101), in which the adatom changes", "Ni adatoms on bare faces of compounds and semiconductors, in which the substrate changes"], "substrate": "The cell has Ti₄₈O₉₆ and one adatom, in 11.33 × 10.25 Å at 90°, and is 28.3 Å high. The slab was cut from the bulk crystal, with 4 corrugated layers, of which the lowest is held. Its back is bare. Its lattice constants are r²SCAN+rVV10's. The clean slab was relaxed in each semilocal method, also from one random shake, which found nothing lower by over 0.02 eV.", "method": {"r²SCAN+rVV10": "Plane-wave PAW in the DFT code, with a cutoff of 570 eV (the middle of a smooth one), 2 × 2 k-points shifted off Γ, Gaussian smearing of 0.01 eV extrapolated to zero, and a dipole correction. Spin is collinear, with a free moment. Each site and saddle is converged to 0.03 eV/Å on DFT's own forces, and each saddle's DFT curvature along its path is negative or nearly zero, unless a doubt says otherwise. Forces had an SCF tolerance of 1e-6 eV an atom, which is looser than the default. Each energy had the default, and the program's search for lower electronic states.", "rev-vdW-DF2": "Converged in the same way in the same cell, with a cutoff of 510 eV. Its points began at r²SCAN+rVV10's, and it had no search of its own for other sites or paths.", "PBEsol": "Converged in the same way in the same cell, with a cutoff of 510 eV. Its points began at r²SCAN+rVV10's, and it had no search of its own for other sites or paths.", "HSE06+D3(BJ)": "Single points on r²SCAN+rVV10's structures, at 510 eV, with the search for lower electronic states. D3 has its published weights, under which its coefficients can jump along a path, so the barriers are HSE06's without it. Only each route's highest saddle was repeated.", "search": "The learned potential PET-OMat-S v1.0.0 and then PET-MAD-S v1.6.0, corrected to this case's 155 r²SCAN+rVV10 points, proposed the structures. From 14 unlike places it found 3 sites and traced 5 paths between sites. Exchange with the surface's atoms isn't covered. Every energy here is DFT's, but which sites a saddle joins, and the stability of each point in other directions, rest on that corrected potential. Further rounds let routes stop at minima beneath the surface that lie above the lowest site, but DFT converged no lower route, so the sites and routes are the earlier rounds'.", "left_out": "The energies have no zero-point or thermal part, and no spin–orbit coupling. The cell is neutral, and the surface has no defects but those named."}, "known_errors": ["Against 87 measured barriers on flat faces, mostly of metals, r²SCAN+rVV10's median error is 26% (0.08 eV), more often too high than too low, which misses our mark of 20%. Between cases that share an adatom or a substrate and differ by over 0.1 eV, it has the right order in 169 of 186 pairs, with a mean error of 47% of the mean difference. The measurements have errors too, and those of different laboratories sometimes differ severalfold. Only 9 of them aren't on metals (Ge(001), Si(001), TiO2(110), graphene), and there the median error is 31% (0.09 eV), or 26% in PBEsol.", "Against 26 measured adsorption energies of metal atoms, nearly all on metals, r²SCAN+rVV10's median error is 26% (0.53 eV; always guessing the measured median gives 15%), and it binds too strongly in 21. That misses our mark of 10%.", "A harder search from other starts, begun on another potential, was made for 19 random cases of this sort (4 slower ones, on the less symmetric faces above all, had not ended, and may do worse). It changed 1 of 18 barriers by over 0.03 eV (+0.12 eV), and 3 more had a value in only one of the searches. Rearranged structures are only met by chance, and it met one over 0.1 eV below the usual search's lowest in 4 of those cases. In one its lowest site was 0.1 eV (3%) lower.", "Thicker or wider slabs of this sort weren't tried with an adatom."], "meanings": "An adsorption energy is from the clean slab and the free atom, and is negative where the atom binds. A barrier for hopping is the highest saddle on the lowest route that was found from the adatom's lowest site to a copy of it, less that site's energy. A structure counts as rearranged, and not as a site, if an atom of the slab has left its place, or if the adatom lies over 2 Å below where it would touch the slab from above (by covalent radii).", "doubts": ["Some of these results are doubtful; see the notes after them."], "energies_eV": {"barrier for hopping, in the easiest direction": {"r²SCAN+rVV10": 1.255, "rev-vdW-DF2": 1.003, "PBEsol": 1.178, "HSE06": 1.097}, "barrier for hopping, in any other direction": {"r²SCAN+rVV10": 1.852, "rev-vdW-DF2": 1.37, "PBEsol": 1.652, "HSE06": 1.624}, "adsorption energy": {"r²SCAN+rVV10": -3.162, "rev-vdW-DF2": -3.032, "PBEsol": -3.68, "HSE06+D3(BJ)": -2.378}, "adsorption energy in the rearranged structure": {"r²SCAN+rVV10": -3.341}}, "agreement_between_methods": ["The barrier for hopping spans 0.252 eV among these 4 methods, or 22% of their mean size.", "The adsorption energy spans 1.302 eV among these 4 methods, or 43% of their mean size.", "They agree on the sign of each energy that more than one of them gives."], "routes_in_r²SCAN+rVV10": {"barrier for hopping, in the easiest direction": "The route runs along [010]. On the corrected potential the route has 4 moves, of 2.0, 0.8, 0.8 and 2.0 Å, and advances by (3.8, 0.0) Å.", "barrier for hopping, in any other direction": "The route runs across [010]. On the corrected potential the route has 3 moves, of 3.6, 0.8 and 2.0 Å, and advances by (-1.9, -5.1) Å."}, "sites_and_saddles_in_r²SCAN+rVV10": {"lowest site": {"nearest_neighbours_A": "2 O at 1.90, 1 O at 1.99, 1 O at 2.20, 1 Ti at 2.67, 1 Ti at 2.68, 2 Ti at 2.72", "height_over_the_clean_slab's_outermost_atom_A": -0.04, "most_displaced_atom_of_the_slab": "Ti, by 0.11 Å", "adatom's_Bader_charge_e": 0.82, "adatom's_Hirshfeld_moment_muB": 0.89, "highest_filled_and_lowest_empty_level_at_the_sampled_k_points_from_the_vacuum_eV": {"HSE06+D3(BJ)": [-4.31, -4.11]}, "atoms_around_the_adatom_A": "Ni 0.00 0.00 0.00; O -1.90 -0.02 0.08; O 1.90 -0.02 0.08; O 0.00 1.53 -1.28; O 0.00 -2.14 -0.55; Ti 1.93 -1.64 -0.87; Ti -1.93 -1.64 -0.87; Ti 1.95 1.20 -1.46; Ti -1.95 1.20 -1.46; O 1.92 -0.68 -2.35; O -1.92 -0.68 -2.35; O 1.90 3.00 -0.65; O -1.90 3.00 -0.65; Ti 0.00 3.53 -0.82; O 1.88 1.58 -3.39; O -1.88 1.58 -3.39"}, "saddle of the hop in the easiest direction": {"energy_over_the_lowest_site_eV": 1.255, "nearest_neighbours_A": "1 O at 1.93, 1 O at 1.94, 1 O at 2.07, 1 Ti at 2.43, 1 Ti at 2.60", "height_over_the_clean_slab's_outermost_atom_A": 0.38, "most_displaced_atom_of_the_slab": "O, by 0.26 Å", "adatom's_Bader_charge_e": 0.82, "adatom's_Hirshfeld_moment_muB": 1.0, "highest_filled_and_lowest_empty_level_at_the_sampled_k_points_from_the_vacuum_eV": {"HSE06+D3(BJ)": [-4.03, -3.82]}, "adatom's_rough_share_of_the_motion_along_the_path": 0.72, "atoms_around_the_adatom_A": "Ni 0.00 0.00 0.00; O -0.64 0.16 -1.81; O 1.21 -1.49 -0.32; O 1.16 1.51 -0.81; Ti 1.32 -0.27 -2.02; Ti -0.69 2.20 -1.20; O -2.37 -1.36 -0.37; Ti -2.56 -0.20 -1.86; O -2.55 1.63 -1.05; Ti 1.26 -3.03 -1.26; O 3.10 0.15 -1.78; O 1.31 -2.06 -2.78; O -0.64 -3.49 -1.09; O -0.69 3.78 -0.37; Ti 3.09 2.12 -1.18; O 1.24 0.19 -3.86; Ti -2.54 -2.97 -1.24; O -0.59 3.08 -2.75"}, "saddle of the hop in another direction": {"energy_over_the_lowest_site_eV": 1.852, "nearest_neighbours_A": "1 O at 1.77, 2 Ti at 2.61, 2 O at 2.80, 1 Ti at 2.97", "height_over_the_clean_slab's_outermost_atom_A": 0.77, "most_displaced_atom_of_the_slab": "O, by 0.36 Å", "adatom's_Bader_charge_e": 0.32, "adatom's_Hirshfeld_moment_muB": 0.0, "highest_filled_and_lowest_empty_level_at_the_sampled_k_points_from_the_vacuum_eV": {"r²SCAN+rVV10": [-4.97, -4.29], "HSE06+D3(BJ)": [-5.13, -4.04]}, "adatom's_rough_share_of_the_motion_along_the_path": 0.94, "atoms_around_the_adatom_A": "Ni 0.00 0.00 0.00; O 0.00 -0.06 -1.77; Ti -1.98 0.32 -1.67; Ti 1.98 0.32 -1.67; O -1.89 1.91 -0.77; O 1.89 1.91 -0.77; Ti 0.00 -2.04 -2.16; O -1.90 -1.66 -2.12; O 1.90 -1.66 -2.12; O 0.00 -3.24 -0.74; O -1.98 1.31 -3.16; O 1.98 1.31 -3.16; O -3.81 -0.21 -1.42; O 3.81 -0.21 -1.42; O 0.00 3.47 -2.17"}, "other site 1": {"energy_over_the_lowest_site_eV": 1.023, "nearest_neighbours_A": "1 O at 1.82, 1 O at 1.85, 1 Ti at 2.52", "height_over_the_clean_slab's_outermost_atom_A": 0.83, "most_displaced_atom_of_the_slab": "O, by 0.28 Å", "adatom's_Bader_charge_e": 0.75, "adatom's_Hirshfeld_moment_muB": 0.93, "atoms_around_the_adatom_A": "Ni 0.00 0.00 0.00; O 0.00 -1.67 -0.73; O 0.00 1.40 -1.21; Ti 0.00 -0.49 -2.47; O -1.84 -0.05 -2.23; O 1.84 -0.05 -2.23; Ti -1.91 1.92 -1.66; Ti 1.91 1.92 -1.66; Ti 0.00 -3.25 -1.67; O 0.00 -2.28 -3.20; O -1.93 3.52 -0.80; O 1.93 3.52 -0.80; O -3.75 -1.61 -0.83; O 3.75 -1.61 -0.83"}, "other site 2": {"energy_over_the_lowest_site_eV": 1.182, "nearest_neighbours_A": "1 O at 1.87, 1 O at 1.93, 1 O at 2.02, 1 Ti at 2.35, 1 Ti at 2.73", "height_over_the_clean_slab's_outermost_atom_A": 0.49, "most_displaced_atom_of_the_slab": "Ti, by 0.29 Å", "adatom's_Bader_charge_e": 0.82, "adatom's_Hirshfeld_moment_muB": 0.98, "highest_filled_and_lowest_empty_level_at_the_sampled_k_points_from_the_vacuum_eV": {"r²SCAN+rVV10": [-4.32, -4.22]}, "atoms_around_the_adatom_A": "Ni 0.00 0.00 0.00; O 0.64 -1.72 -0.35; O 0.68 1.56 -0.90; O -1.10 -0.01 -1.69; Ti 0.79 -0.47 -2.16; Ti -1.21 2.06 -1.32; O 2.55 0.00 -1.84; O -3.05 -1.55 -0.47; Ti 2.58 2.00 -1.31; Ti 0.72 -3.20 -1.34; O -3.07 1.47 -1.17; Ti -3.07 -0.37 -1.90; O 0.77 -2.22 -2.88; O -1.27 3.64 -0.48; O 0.67 0.05 -3.96; O -1.19 -3.66 -1.19"}, "rearranged structure": {"energy_over_the_lowest_site_eV": -0.179, "place": "beneath the surface", "nearest_neighbours_A": "2 O at 1.96, 2 O at 1.98, 1 O at 2.71, 2 Ti at 2.74, 1 O at 2.74, 1 Ti at 2.88, 1 Ti at 2.89, 1 Ti at 2.96, 2 Ti at 2.99, 1 Ti at 3.26", "height_over_the_clean_slab's_outermost_atom_A": -3.3, "most_displaced_atom_of_the_slab": "Ti, by 0.11 Å", "adatom's_Bader_charge_e": 0.84, "adatom's_Hirshfeld_moment_muB": 0.88, "cell's_moment_muB": 2.0, "highest_filled_and_lowest_empty_level_at_the_sampled_k_points_from_the_vacuum_eV": {"r²SCAN+rVV10": [-4.8, -4.69]}, "atoms_around_the_adatom_A": "Ni 0.00 0.00 0.00; O 1.94 -0.28 -0.10; O -1.94 -0.28 -0.10; O 0.00 1.12 -1.63; O 0.00 -0.42 1.93; O 0.00 -2.48 -1.09; Ti 1.95 0.82 -1.75; O 0.00 2.57 0.96; Ti -1.95 0.82 -1.75; Ti 1.95 -0.77 1.98; Ti -1.95 -0.77 1.99; Ti 0.00 1.62 2.48; Ti 1.90 -2.07 -1.01; Ti -1.90 -2.07 -1.01; Ti 0.00 3.10 -1.01; O 1.89 -0.99 -2.52; O -1.89 -0.99 -2.52; O 1.88 -2.55 0.96; O -1.88 -2.55 0.96; O 1.88 2.66 -1.08; O -1.88 2.66 -1.08; O 1.88 1.08 2.69; O -1.88 1.08 2.69"}}, "clean_surface": {"band_edges_on_a_Γ_centred_2x2_mesh_from_the_vacuum_eV": {"r²SCAN+rVV10": [-7.74, -4.99], "HSE06+D3(BJ)": [-8.47, -4.58]}, "the_same_at_the_k_points_of_the_adatom's_runs,_which_can_miss_the_edges": {"r²SCAN+rVV10": [-7.77, -4.86], "HSE06+D3(BJ)": [-8.5, -4.44]}}, "free_atom": {"moment_muB": {"r²SCAN+rVV10": 2.0, "rev-vdW-DF2": 2.0, "PBEsol": 2.0, "HSE06+D3(BJ)": 2.0}}, "notes_on_the_results": {"doubts": ["The search met a structure in which the atom has gone beneath the surface, or displaced or reacted with its atoms, and which is 0.18 eV lower in r²SCAN+rVV10. So any barriers are those of a metastable adatom, and the barrier to that structure, which wasn't calculated, may be lower.", "In r²SCAN+rVV10 a path between sites that is lower than the hop leads down into a rearranged structure, on the corrected potential. It wasn't counted as a hop, so the atom may well sink or react before it hops, and no rates are given.", "At the lowest site the atom lies within the top layers, with six or more of their atoms around it, so it is no ordinary adatom.", "For the free atom, the program warned in rev-vdW-DF2 that it couldn't confirm the electronic state as the lowest.", "For the lowest site and saddle of the hop in the easiest direction, the program warned in HSE06+D3(BJ) that the gap may close between the k-points.", "In rev-vdW-DF2, PBEsol and HSE06+D3(BJ) the spin differs between a site and its saddle. The barrier assumes that it changes freely, and a crossing of the two states elsewhere on the path could lie higher."]}, "run_times": ["r²SCAN+rVV10 relaxation of a clean slab (144 atoms): 575 s on 16 vCPUs (Intel Xeon).", "search for sites and paths on the learned potential PET-OMat-S v1.0.0 (145 atoms): 1,429 s on 16 vCPUs (AMD EPYC).", "r²SCAN+rVV10 single points that steer the search in the DFT code, 16 runs (145 atoms): 256 to 4,214 s each on 16 vCPUs (AMD EPYC, AMD EPYC 9755, Intel Xeon, Intel Xeon 6975P-C).", "search for sites and paths on the learned potential PET-MAD-S v1.6.0, corrected to the DFT points so far, 13 runs (145 atoms): 2,435 to 7,486 s each on 16 vCPUs (AMD EPYC, Intel Xeon).", "r²SCAN+rVV10 points that settle a minimum, and its search for lower states, in the DFT code, 2 runs (145 atoms): 1,336 to 2,533 s each on 16 vCPUs (Intel Xeon).", "r²SCAN+rVV10 points that settle a saddle, and its search for lower states, in the DFT code, 6 runs (145 atoms): 948 to 6,415 s each on 16 vCPUs (AMD EPYC, Intel Xeon).", "r²SCAN+rVV10 points that settle a saddle, and its search for lower states, in the DFT code, 12 runs (145 atoms): 79 to 441 s each on one H100.", "r²SCAN+rVV10 points that settle a minimum, and its search for lower states, in the DFT code, 3 runs (145 atoms): 60 to 96 s each on one H100.", "r²SCAN+rVV10 single point of a clean slab, with the search for lower states, in the DFT code (144 atoms): 631 s on 16 vCPUs (Intel Xeon).", "r²SCAN+rVV10 states of a free atom in the DFT code (1 atoms): 123 s on 8 vCPUs (AMD EPYC).", "r²SCAN+rVV10 single point of a clean slab, for its band edges, in the DFT code (144 atoms): 10 s on one H200.", "r²SCAN+rVV10 single points for the adatom's vibrations in the DFT code, 3 runs (145 atoms): 26 to 40 s each on one H100.", "rev-vdW-DF2 relaxation of a clean slab, 2 runs (144 atoms): 95 to 493 s each on 16 vCPUs (AMD EPYC 9755, Intel Xeon).", "rev-vdW-DF2 single point of a clean slab, with the search for lower states, in the DFT code (144 atoms): 409 s on 16 vCPUs (Intel Xeon).", "rev-vdW-DF2 states of a free atom in the DFT code (1 atoms): 324 s on 8 vCPUs (AMD EPYC).", "rev-vdW-DF2 points that settle a minimum, and its search for lower states, in the DFT code (145 atoms): 69 s on one H100.", "rev-vdW-DF2 points that settle a saddle, and its search for lower states, in the DFT code, 3 runs (145 atoms): 64 to 152 s each on one H100.", "PBEsol relaxation of a clean slab, 2 runs (144 atoms): 51 to 389 s each on 16 vCPUs (AMD EPYC 9755).", "PBEsol single point of a clean slab, with the search for lower states, in the DFT code (144 atoms): 182 s on 16 vCPUs (Intel Xeon 6975P-C).", "PBEsol states of a free atom in the DFT code (1 atoms): 27 s on 8 vCPUs (AMD EPYC).", "PBEsol points that settle a minimum, and its search for lower states, in the DFT code (145 atoms): 63 s on one H100.", "PBEsol points that settle a saddle, and its search for lower states, in the DFT code, 3 runs (145 atoms): 54 to 183 s each on one H100.", "HSE06+D3(BJ) single point of a clean slab, with the search for lower states, in the DFT code (144 atoms): 79 s on one H100.", "HSE06+D3(BJ) states of a free atom in the DFT code (1 atoms): 253 s on 8 vCPUs (AMD EPYC).", "HSE06+D3(BJ) single point of a clean slab, for its band edges, in the DFT code (144 atoms): 15 s on one H100.", "HSE06+D3(BJ) single points, with the search for lower states, in the DFT code (145 atoms): 240 s on one H100."]}